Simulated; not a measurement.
{"formula": "K3Sn(HF2)F6", "space_group": "C2/c", "property": "Bader charges", "method": {"name": "r²SCAN, with Bader's analysis of the density", "program": "our DFT code", "known_error": "In our tests on over 100 crystals, our DFT code's and VASP's mean charges of an element differed by 0.01 e in the median, and by about 0.3 e at most, in perchlorates, where our DFT code's match a calculation with all the electrons."}, "notes": ["A Bader charge is not an oxidation state: in a salt it's usually smaller, and in an alloy it also counts how the atoms share the space.", "Our own script averages the atoms' charges, and gives any maximum of the density on a bond between two like atoms of a non-metal or metalloid to those atoms.", "The values leave out spin–orbit coupling.", "The remaining notes are on the crystal's structure and ground state.", "The gap of a halide in r²SCAN is typically 25 to 35% too narrow, by our tests."], "values": {"mean_charges_e": {"K": 0.91, "Sn": 2.82, "H": 0.73, "F": -0.79}, "mean_basin_volumes_Å3": {"K": 19.5, "Sn": 9.3, "H": 0.9, "F": 17.2}}, "structure": {"cell": {"a": 8.911, "b": 13.764, "c": 6.835, "beta": 86.55}, "sites": [["K", "4e", 0, 0.1502, 0.25], ["K", "8f", 0.2196, 0.3988, 0.2865], ["Sn", "4e", 0, 0.6798, 0.25], ["H", "4a", 0, 0, 0], ["F", "4e", 0, 0.5369, 0.25], ["F", "4e", 0, 0.8231, 0.25], ["F", "8f", 0.0365, 0.3179, 0.0335], ["F", "8f", 0.1249, 0.0149, 0.0046], ["F", "8f", 0.2181, 0.3168, 0.6794]], "relaxed_in": "r²SCAN", "starting_structure": "a measured one from the Crystallography Open Database"}, "ground_state": {"method": "r²SCAN", "program": "our DFT code", "energy_above_hull_meV_per_atom": 0, "magnetic_order": "none"}, "run_times": {"this_property": ["Our DFT code, r²SCAN single point with Bader charges (26 atoms, 96 k-points): 11 s on 16 vCPUs (AMD EPYC)."]}}